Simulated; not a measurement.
{"formula": "PaSeBr", "space_group": "Pmmn", "property": "band gap", "method": {"name": "HSE06, without phonons or spin–orbit coupling", "program": "dft", "known_error": "We have no test on such magnets, and in our tests on four magnetic dioxides of actinides HSE06 missed the measured gap by 0.3 eV on average."}, "notes": ["Whether the gap is direct is judged in the zone of the magnetic cell, which is twice as large as the crystal's primitive cell and folds its bands.", "HSE06 with spin–orbit coupling isn't set up here for magnets.", "Spin–orbit coupling, which is left out, splits a partly filled f shell, and may change this gap markedly.", "The remaining notes are on the crystal's structure and ground state.", "Few compounds of Pa have been made, so a missing competing phase is likelier than usual.", "A partly filled 5f shell has several states in r²SCAN, and a calculation can end in one that is up to 0.1 eV per atom above the lowest, with another gap and another ranking of the magnetic orders.", "r²SCAN puts the filled 5f levels of protactinium too high and the empty ones too low, which can close a gap.", "Without a U, r²SCAN+rVV10 can turn an insulating oxide or halide with moments into a metal.", "r²SCAN+rVV10 can give a metal moments that are too large, or that the real one lacks, and can choose the wrong order."], "caution": "Some of these results are doubtful; see the notes after them.", "structure": {"origin_choice": 2, "cell": {"a": 3.802, "b": 5.659, "c": 8.33}, "sites": [["Pa", "2a", 0.25, 0.25, 0.13], ["Se", "2b", 0.25, 0.75, 0.1355], ["Br", "2b", 0.25, 0.75, 0.6097]], "relaxed_in": "r²SCAN+rVV10", "starting_structure": "a calculated one from the Alexandria database"}, "values": {"band_gap_eV": 0.15, "gap_type": "indirect", "least_direct_gap_eV": 0.48, "band_gap_with_spin_orbit_eV": null}, "ground_state": {"method": "r²SCAN+rVV10", "program": "dft", "energy_above_hull_meV_per_atom": 96, "band_gap_eV": 0.0, "band_gap_with_spin_orbit_eV": 0.0, "magnetic_order": "antiferromagnetic"}, "notes_on_the_results": {"notes": ["HSE06's state is the lower of two that were found with the d or f orbitals filled differently, by 9 meV per atom.", "The remaining notes are on the crystal's structure and ground state.", "The crystal's relaxation began in space group P2_1/m with 6 atoms in the primitive cell, and ended within 0.03 Å of the higher symmetry of space group Pmmn.", "The ground state's moments on protactinium are the spins alone, without the orbital moments that spin–orbit coupling brings. The real moments on protactinium, and their order, may be quite different, or they may vanish.", "In its magnetic order, a distortion strains the crystal by up to 1.1% and shifts atoms by up to 0.06 Å, which is averaged out in the structure that is given."]}, "run_times": {"this_property": ["HSE06 single point with band energies, 3 runs (12 atoms, 48 k-points, bands at 7 k-points, spin-polarised): 20 to 31 min each on 32 vCPUs (Intel Xeon), summing to 72 min.", "PBEsol+U single point, 2 runs (12 atoms, 8 k-points, spin-polarised): 36 s to 4.8 min each on 4 vCPUs (Intel Xeon).", "PBEsol+U search for the lowest filling of the orbitals (12 atoms, 8 k-points, spin-polarised, light settings): 6.5 min on 4 vCPUs (Intel Xeon).", "Together these used 39 vCPU-hours."]}}